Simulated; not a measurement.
{"formula": "Nb9O21(PO4)", "space_group": "I-4", "property": "surface energy and band edges", "of": {"face": "(1 0 1)", "terminations": ["half a plane of O, with O at 0.30 Å beneath it as cut", "half a plane of O, with O at 0.31 Å and NbO at 0.54 Å beneath it as cut"]}, "method": {"name": "r²SCAN on a slab", "program": "dft"}, "notes": ["The cut leaves half of one plane on each side, and a face that ends in a whole plane can have very different values.", "The cut breaks 7.1 Nb–O (1.91 to 2.04 Å) and 0.8 P–O (1.54 Å) bonds per nm², for the two new faces together.", "The slab's two sides differ, so its energy and stress are their means, and any pair of numbers is in the order of the terminations.", "The slab is bare and stoichiometric. A learned potential (PET-OMat) chose its cut.", "The remaining notes are on the crystal's structure and ground state.", "The gap in r²SCAN is typically 20 to 30% too narrow, by our tests."], "caution": "Some of these results are doubtful; see the notes after them.", "structure": {"cell": {"a": 15.671, "c": 3.823}, "sites": [["Nb", "2a", 0, 0, 0], ["Nb", "8g", 0.1093, 0.2181, -0.0068], ["Nb", "8g", 0.1131, 0.6709, -0.0036], ["P", "2c", 0, 0.5, 0.25], ["O", "2b", 0, 0, 0.5], ["O", "8g", 0.0106, 0.7198, -0.0097], ["O", "8g", 0.0508, 0.4352, 0.469], ["O", "8g", 0.053, 0.116, -0.0023], ["O", "8g", 0.1128, 0.252, 0.4912], ["O", "8g", 0.1554, 0.3553, -0.0095], ["O", "8g", 0.1753, 0.7799, 0.0175]], "relaxed_in": "r²SCAN", "starting_structure": "a measured one from the Crystallography Open Database", "slab": {"atoms": 175, "thickness_A": 18.6, "surface_cell": {"a": 11.24, "b": 11.24, "gamma": 88.3}}}, "values": {"mean_surface_energy_J_per_m2": null, "ionisation_energy_eV": null, "electron_affinity_eV": null}, "ground_state": {"method": "r²SCAN", "program": "dft", "energy_above_hull_meV_per_atom": 0, "magnetic_order": "none"}, "notes_on_the_results": {"notes": ["As cut, the slab has an electric field inside, from a polar cut or from charge that passes between its sides, and it wasn't relaxed. Another termination of this face needn't have one. Such a field tilts a slab's levels, and makes its energy depend on its thickness. So its figures are unreliable, and none is given as a value."], "on_the_method": {"known_error": "None applies, since it gives no value."}}, "run_times": {"this_property": ["The learned potential PET-OMat, first guess at the structure, which DFT may not use (35 atoms): 13 s on 4 vCPUs (AMD EPYC).", "The learned potential PET-OMat, screening and relaxations of candidate slabs, 7 runs: from 11 s (at most 128 atoms) to 11 min (at most 128 atoms, 7 faces) on 16 vCPUs, summing to 42 min.", "r²SCAN single point, 24 runs: from 16 s (70 atoms, 4 k-points, cell with vacuum) to 13 min (175 atoms, 25 k-points, cell with vacuum) on 16 vCPUs (AMD EPYC), summing to 81 min.", "r²SCAN single point, 5 runs (35 atoms): from 50 s (32 k-points) to 79 s (48 k-points) on 4 vCPUs (AMD EPYC), summing to 5.3 min.", "r²SCAN single point, 2 runs (210 atoms, 25 k-points, cell with vacuum): 9.8 to 10 min each on 32 vCPUs (AMD EPYC).", "r²SCAN relaxation in a fixed cell, 7 runs (cell with vacuum): from 57 s (70 atoms, 10 k-points, 8 steps) to 15 min (175 atoms, 20 k-points, 11 steps) on 16 vCPUs (AMD EPYC), summing to 32 min.", "r²SCAN single point with band energies, 2 runs (cell with vacuum): 2.7 min (105 atoms, 12 k-points, bands at 21 k-points) and 5.0 min (175 atoms, 6 k-points, bands at 15 k-points) on 16 vCPUs (AMD EPYC).", "r²SCAN single point with band energies (35 atoms, 24 k-points, bands at 1 k-point): 30 s on 4 vCPUs (AMD EPYC).", "HSE06 single point with band energies (35 atoms, 24 k-points, bands at 4 k-points): 96 s on 16 vCPUs (AMD EPYC).", "HSE06 single point, 3 runs (cell with vacuum): from 2.0 min (70 atoms, 4 k-points) to 12 min (105 atoms, 6 k-points) on 16 vCPUs (AMD EPYC), summing to 20 min.", "Together these used 60 vCPU-hours.", "These runs were for 10 cuts of its faces together."]}}